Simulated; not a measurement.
{"formula": "Cu2CoO4", "space_group": "Fd-3m", "property": "magnetocrystalline anisotropy and orbital moments", "method": {"name": "r²SCAN with spin–orbit coupling, by second variation with a local stand-in for r²SCAN's exchange–correlation kernel in the spins' response", "program": "dft", "known_error": "On 20 ferromagnetic metals in our tests, given their measured structures and orders, it had the measured easy direction for 15 and the anisotropy constant within a factor of two for 10, but another order can reverse its sign."}, "notes": ["The finest k-mesh has 343 points, with 86 empty bands and a smearing of 0.1 eV.", "In the calculated order, spins are parallel out to 2.92 Å, and opposed in all of the Co–Cu pairs at 3.42 Å and in none of the Co–Co pairs at 3.58 Å. The real crystal's pattern can be another.", "The remaining notes are on the crystal's structure and ground state.", "r²SCAN+U can choose the wrong magnetic order, or give one to a crystal that really has none."], "caution": "The crystal's structure or ground state is in some doubt; see the notes after the results.", "values": {"anisotropy_constant_MJ_per_m3": null}, "structure": {"origin_choice": 2, "cell": {"a": 8.257}, "sites": [["Cu", "16c", 0, 0, 0], ["Co", "8b", 0.375, 0.375, 0.375], ["O", "32e", 0.2402, 0.2402, 0.2402]], "relaxed_in": "r²SCAN+U (U = 3 eV on Cu and 2.3 eV on Co)", "starting_structure": "a calculated one from the Open Quantum Materials Database"}, "ground_state": {"method": "r²SCAN+U", "program": "dft", "energy_above_hull_meV_per_atom": 81, "magnetic_order": "ferrimagnetic"}, "notes_on_the_results": {"notes": ["None of the figures below is given as a value, since it is an oxide or a halide that comes out as a metal, which is often false and then spoils the anisotropy.", "Spin–orbit coupling is added to the collinear state by second variation. In r²SCAN the spin moments within atomic spheres are Cu 0.93, Co −2.16, O 0.32 μB. This calculation leaves out the U, so its moments and gap differ from the ground state's. The net spin moment gives μ₀M = 0.12 T.", "Orbital moments within atomic spheres, in second variation, with the spins along a, and positive where parallel to the atom's spin: Cu 0.057; Co 0.073; O −0.003 μB.", "The remaining notes are on the crystal's structure and ground state.", "The Co ions lie on a symmetry axis and, by a rough count from the net moment, may have their d level partly filled, and no run started from a Jahn–Teller distortion that alternates from ion to ion. So r²SCAN+U could have missed a gap that needs such a distortion, or an order of the orbitals or charges.", "The crystal comes out as a metal with its U, which suits insulators: a U favours moments, and an order of charges or orbitals that would open a gap can be missed."]}, "run_times": {"this_property": ["r²SCAN single point with force-theorem magnetic anisotropy (14 atoms, 7×7×7 k-mesh, spin-polarised): 74 s on 4 vCPUs (Intel Xeon)."]}}